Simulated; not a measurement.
{"formula": "MnCu5Al6", "space_group": "Immm", "property": "orbital make-up of the electronic states", "method": {"name": "r²SCAN, with Löwdin's projections of the states", "program": "our DFT code", "known_error": "In our tests on 61 crystals, our DFT code and VASP agreed within 0.05 eV on a centre and 1 point on a share nine times in ten, but another choice of orbitals often changes a share by 10 to 60% of itself, and typically moves a centre by 0.1 eV, or by 0.3 for an early metal's d and 0.7 for a metal's p."}, "notes": ["Our DFT code projects the states on free atoms' orbitals, made orthogonal by Löwdin's method, and our own script averages over energy, so counts and shares are approximate.", "A shell's centre is the mean energy of the middle 80% of its filled states, over all its element's atoms, and its marks are the means around their 10% and 90% points. Its count includes its share of the bonds, so a formally empty shell has one too.", "Energies are from the Fermi level, and states are counted down to −12 eV, or −17 for Al 3p. A shell may have gaps between its marks, so its centre is a mean and needn't be a level. Weight in a distant band can pull a mark far out, and the centre too.", "Densities of states are of both spins, and are converged to about 5%, except beside narrow peaks and in dips. Those at the Fermi level are averaged over about 0.1 eV, so beside a steep edge they take in its tail.", "The rest of the states lies in shells that aren't named, such as most elements' outer s, or in no orbital, as between the atoms. Most metals' empty p shells aren't projected on, so their neighbours' counts and shares take in part of that weight.", "The remaining notes are on the crystal's structure and ground state.", "r²SCAN can give a metal moments that are too large, or that the real one lacks, and can choose the wrong order."], "structure": {"cell": {"a": 4.102, "b": 6.064, "c": 12.473}, "sites": [["Mn", "2a", 0, 0, 0], ["Cu", "2d", 0.5, 0, 0.5], ["Cu", "4i", 0, 0, 0.3301], ["Cu", "4j", 0.5, 0, 0.1662], ["Al", "4h", 0, 0.2461, 0.5], ["Al", "8l", 0, 0.2503, 0.1656]], "relaxed_in": "r²SCAN", "starting_structure": "a calculated one from the Alexandria database"}, "values": {"filled_shells": {"Mn 3d": {"electrons_per_atom": 6.1, "centre_eV": -2.12, "lower_mark_eV": -4.3, "upper_mark_eV": -0.7}, "Cu 3d": {"electrons_per_atom": 9.7, "centre_eV": -4.38, "lower_mark_eV": -5.5, "upper_mark_eV": -3.2}, "Al 3p": {"electrons_per_atom": 2.5, "centre_eV": -4.63, "lower_mark_eV": -8.8, "upper_mark_eV": -1.1}}, "states_at_the_fermi_level_per_eV_per_atom": 0.22, "mean_states_per_eV_per_atom_in_ranges_from_the_fermi_level": {"−1.5 to 0 eV": 0.34, "−0.3 to 0 eV": 0.21, "0 to 0.3 eV": 0.25, "0 to 1.5 eV": 0.32}, "shares_at_the_fermi_level_percent": {"Al 3p": 37, "Mn 3d": 27, "Cu 3d": 9, "the rest": 27}, "states_at_the_fermi_level_per_eV_per_atom_of_its_element": {"Mn 3d": 0.7, "Cu 3d": 0.047, "Al 3p": 0.16}}, "ground_state": {"method": "r²SCAN", "program": "our DFT code", "energy_above_hull_meV_per_atom": 33, "magnetic_order": "ferromagnetic"}, "notes_on_the_results": {"notes": ["Within 1.5 eV of the Fermi level the density of states, per eV and atom and averaged over about 0.1 eV, is highest (0.46) at −0.95 eV. Within 1.5 eV of the Fermi level it is lowest (0.21) at −0.15 eV."]}, "run_times": {"this_property": ["Our DFT code, r²SCAN single point with density of states (12 atoms, 9×9×9 k-mesh, 17×17×17 k-mesh for the density of states, spin-polarised): 97 s on 16 vCPUs (AMD EPYC)."]}}